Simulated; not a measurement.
{"formula": "Sc4RuAg3", "space_group": "P4/mmm", "property": "relaxed structure and formation energy", "method": {"name": "r²SCAN", "program": "dft", "known_error": "On alloys and other crystals with few anions or none in our tests, it missed measured formation enthalpies by 0.05 eV per atom and volumes by 1.5% on average. Its competing phases and elements may have used any of our builds. Put on one zero, their energies agreed within 0.13 meV per atom in nine of ten, but about one magnetic run in fifty ended in another state."}, "notes": ["A learned potential took the relaxation's first steps, and DFT finished it. No distortion of lower symmetry was looked for, except any that an order of spins or orbitals brings, so the crystal may be unstable against one.", "The hull is built from a list of measured and predicted phases of these elements, in the same method. Most of those were relaxed by a learned potential and then loosely by DFT, which in a few left the potential's cell as it was.", "In our tests the cohesive energies of 22 transition metals missed by 0.4 eV per atom on average, and a compound carries its elements' errors in proportion.", "The states at the Fermi level are averaged over about 0.1 eV.", "A label such as Sc1 counts that element's sites, in the structure's order.", "The formation energy is relative to hcp Sc (ferromagnetic in r²SCAN, unlike the real metal; the moments lower that metal by about 40 meV per Sc atom), hcp Ru and fcc Ag.", "Our list of phases has no other structure of this formula, so none was compared."], "structure": {"cell": {"a": 3.306, "c": 13.875}, "sites": [["Sc", "2g", 0, 0, 0.1089], ["Sc", "2g", 0, 0, 0.3706], ["Ru", "1c", 0.5, 0.5, 0], ["Ag", "1d", 0.5, 0.5, 0.5], ["Ag", "2h", 0.5, 0.5, 0.2423]], "relaxed_in": "r²SCAN", "before_relaxation": {"source": "a calculated one from the Alexandria database", "space_group": "P4/mmm", "cell": {"a": 3.319, "c": 13.998}, "sites": [["Sc", "2g", 0, 0, 0.1091], ["Sc", "2g", 0, 0, 0.3712], ["Ru", "1c", 0.5, 0.5, 0], ["Ag", "1d", 0.5, 0.5, 0.5], ["Ag", "2h", 0.5, 0.5, 0.2431]]}}, "values": {"formation_energy_eV_per_atom": -0.385, "energy_above_hull_meV_per_atom": 10, "cohesive_energy_eV_per_atom": 4.26, "band_gap_eV": 0.0, "states_at_fermi_level_per_eV_per_atom": 0.64, "unenhanced_sommerfeld_coefficient_mJ_per_K2_per_mol_of_atoms": 1.52, "density_g_per_cm3": 6.62, "volume_Å3_per_atom": 18.96, "magnetic_order": "none", "dimensions_of_bonding": 3, "is_polar": false, "nearest_neighbours_Å": {"Sc–Ru": 2.78, "Sc–Ag": 2.94}, "neighbours": {"Sc1": "4 Ru at 2.78 Å, 4 Ag at 2.98 Å and 6 Sc (1 at 3.02, 4 at 3.31 and 1 at 3.63 Å)", "Sc2": "8 Ag (4 at 2.94 and 4 at 2.95 Å) and 6 Sc (4 at 3.31, 1 at 3.59 and 1 at 3.63 Å)", "Ru": "8 Sc at 2.78 Å, 4 Ru at 3.31 Å and 2 Ag at 3.36 Å", "Ag1": "8 Sc at 2.95 Å and 4 Ag at 3.31 Å", "Ag2": "8 Sc (4 at 2.94 and 4 at 2.98 Å), 4 Ag at 3.31 Å and 1 Ru at 3.36 Å"}, "lowest_mixture_of_other_formulas": [{"formula": "ScAg", "space_group": "Pm-3m", "share_of_atoms": 0.5, "formation_energy_eV_per_atom": -0.266, "structure_is_from": "the Materials Project"}, {"formula": "Sc2RuAg", "space_group": "P4/mmm", "share_of_atoms": 0.5, "formation_energy_eV_per_atom": -0.524, "structure_is_from": "OQMD"}], "energy_above_that_mixture_meV_per_atom": 10}, "notes_on_the_results": {"notes": ["No lower state came from starting with parallel or opposed spins."]}, "run_times": {"relaxation_and_ground_state": ["The learned potential PET-MAD, first guess at the structure, which DFT may not use (8 atoms): 12 s on 4 vCPUs (Intel Xeon).", "r²SCAN single point, 15 runs: from 9 s (8 atoms, 256 k-points, light settings) to 32 s (16 atoms, 128 k-points, spin-polarised, light settings) on 4 vCPUs, summing to 4.8 min.", "r²SCAN single point, 2 runs (16 atoms, 128 k-points, spin-polarised, light settings): 12 to 14 s each on 16 vCPUs (AMD EPYC).", "r²SCAN relaxation (8 atoms, 256 k-points, 5 steps): 18 s on 4 vCPUs (Intel Xeon).", "r²SCAN single point with band energies (8 atoms, 288 k-points, bands at 162 k-points): 22 s on 4 vCPUs (Intel Xeon).", "Together these used 29 vCPU-minutes."]}}